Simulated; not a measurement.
{"formula": "KPd(SO4)2", "space_group": "C2/m", "property": "band gap", "method": {"name": "HSE06, without phonons or spin–orbit coupling", "program": "dft", "known_error": "In our one test on a magnet of a 4d or 5d metal HSE06's gap was about 2 eV wider than the measured one, and in 44 magnetic insulators of 3d metals it missed by 0.7 eV on average."}, "notes": ["Whether the gap is direct is judged in the zone of the magnetic cell, which is twice as large as the crystal's primitive cell and folds its bands.", "The remaining notes are on the crystal's structure and ground state.", "r²SCAN can choose the wrong magnetic order, or give one to a crystal that really has none."], "values": {"band_gap_eV": 2.11, "gap_type": "indirect", "least_direct_gap_eV": 2.17, "sizes_of_the_largest_moments_within_atomic_spheres_μB": {"Pd": 0.65}}, "structure": {"cell": {"a": 8.341, "b": 5.15, "c": 7.918, "beta": 93}, "sites": [["K", "2a", 0, 0, 0], ["Pd", "2c", 0, 0, 0.5], ["S", "4i", 0.378, 0, 0.6973], ["O", "4i", 0.2655, 0, 0.5508], ["O", "4i", 0.3118, 0, 0.8628], ["O", "8j", 0.0134, 0.2638, 0.3099]], "relaxed_in": "r²SCAN", "starting_structure": "a calculated one from the Alexandria database"}, "ground_state": {"method": "r²SCAN", "program": "dft", "energy_above_hull_meV_per_atom": 0, "band_gap_eV": 0.77, "magnetic_order": "antiferromagnetic"}, "run_times": {"this_property": ["HSE06 single point with band energies (24 atoms, 36 k-points, bands at 7 k-points, spin-polarised): 66 s on 16 vCPUs (AMD EPYC)."]}}